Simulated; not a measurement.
{"formula": "PuBrF2", "space_group": "Cmcm", "property": "relaxed structure and formation energy", "method": {"name": "r²SCAN", "program": "dft", "known_error": "On compounds of Pa to Cm in our tests, with or without rVV10, it missed over 50 measured formation enthalpies by 0.07 to 0.08 eV per atom and 147 volumes by 2.2% on average."}, "notes": ["A learned potential took the relaxation's first steps, and DFT finished it. No distortion of lower symmetry was looked for, except any that an order of spins or orbitals brings, so the crystal may be unstable against one.", "The values with spin–orbit coupling rest on a further run, with no atom moved and the spins started along c. All the others leave it out. With Pa to Cm we haven't tested the coupling's effect on the formation energy against measurement, and it can differ much between functionals and between programs.", "The hull is built from a list of measured and predicted phases of these elements, in the same method. Most of those were relaxed by a learned potential and then loosely by DFT, which in a few left the potential's cell as it was.", "In our tests the cohesive energies of Th to Cm missed by up to 1 eV per atom.", "The density takes Pu's mass number as 244.", "Our list of phases has no other structure of this formula, so none was compared.", "A partly filled 5f shell has several states in r²SCAN, and a calculation can end in one that is up to 0.1 eV per atom above the lowest, with another gap and another ranking of the magnetic orders.", "The moments on plutonium are the spins alone, without the orbital moment, which opposes the spin and is usually as large or larger. The real moments on plutonium, and their order, may be quite different, or they may vanish. With five 5f electrons plutonium's real moment is about 1 μB at most, and with six it is zero, so a larger spin here doesn't mean a larger real moment.", "Plutonium has no stable isotope, so this crystal is radioactive.", "r²SCAN can choose the wrong magnetic order, or give one to a crystal that really has none."], "caution": "Some of these results are doubtful; see the notes after them.", "values": {"formation_energy_eV_per_atom": -3.442, "energy_above_hull_meV_per_atom": 17, "cohesive_energy_eV_per_atom": 5.02, "band_gap_eV": 0.66, "gap_is_direct": false, "least_direct_gap_eV": 0.73, "density_g_per_cm3": 7.83, "volume_Å3_per_atom": 19.19, "magnetic_order": "ferromagnetic", "kind_of_order_is_decided_in_this_method": false, "net_moment_μB_per_formula_unit": 5.0, "formation_energy_with_spin_orbit_eV_per_atom": -3.41, "band_gap_with_spin_orbit_eV": 0.56, "dimensions_of_bonding": 3, "is_polar": false, "nearest_neighbours_Å": {"Pu–F": 2.41, "Pu–Br": 3.0}, "neighbours": {"Pu": "6 F (4 at 2.41 and 2 at 2.45 Å) and 3 Br (1 at 3.00 and 2 at 3.11 Å)", "Br": "3 Pu (1 at 3.00 and 2 at 3.11 Å)", "F": "3 Pu (2 at 2.41 and 1 at 2.45 Å)"}, "shortest_distances_of_other_pairs_Å": {"Pu–Pu": 3.96}, "lowest_mixture_of_other_formulas": [{"formula": "PuF3", "space_group": "P6_3cm", "share_of_atoms": 0.5, "formation_energy_eV_per_atom": -4.194, "structure_is_by_analogy": true}, {"formula": "PuBr2F", "space_group": "Cm", "share_of_atoms": 0.5, "formation_energy_eV_per_atom": -2.725, "structure_is_from": "Alexandria"}], "energy_above_that_mixture_meV_per_atom": 17}, "structure": {"cell": {"a": 3.963, "b": 10.802, "c": 7.172}, "sites": [["Pu", "4c", 0, 0.2306, 0.25], ["Br", "4c", 0, 0.9529, 0.25], ["F", "8f", 0, 0.3106, 0.5699]], "relaxed_in": "r²SCAN", "before_relaxation": {"source": "a calculated one from the Alexandria database", "space_group": "Cmcm", "cell": {"a": 3.972, "b": 10.807, "c": 7.224}, "sites": [["Pu", "4c", 0, 0.2284, 0.25], ["Br", "4c", 0, 0.9518, 0.25], ["F", "8f", 0, 0.312, 0.5689]]}}, "notes_on_the_results": {"notes": ["Through its 3 Br and 6 F, Pu shares faces with 2 Pu, edges with 4 Pu, and corners with 4 Pu.", "The formation energy is relative to distorted δ-Pu (not its usual form, antiferromagnetic in r²SCAN, unlike the real metal), solid Br₂ and F₂ molecules.", "The magnetic order is undecided, since an order that lay near or below parallel spins in rougher runs has no final run on this structure.", "A distortion to a lower symmetry shifts atoms by up to 0.08 Å, which is averaged out in the structure that is given.", "The band gap is indirect, from the zone-boundary point k = (0.5, 0.5, 0) to Γ. Both edges of the gap belong to the majority spin. The least direct gap within one spin lies at a point near k = (0.2, 0.34, 0.04). r²SCAN puts the filled 5f levels of plutonium too high and the empty ones too low, so the real gap may be much wider than r²SCAN's, as it was by 1.5 to 2 eV in our tests of three dioxides. Here k is in the reciprocal axes of the conventional cell.", "Spin–orbit coupling changes the gap by at most a third, and on average narrows the direct gaps by under a third of the least one, so the bands are taken not to be inverted by it."]}, "run_times": {"relaxation_and_ground_state": ["The learned potential PET-OMat, first guess at the structure, which DFT may not use (8 atoms): 10 s on 4 vCPUs (AMD EPYC).", "r²SCAN single point, 16 runs (spin-polarised): from 33 s (8 atoms, 72 k-points) to 4.4 min (16 atoms, 48 k-points, light settings) on 4 vCPUs (Intel Xeon), summing to 21 min.", "r²SCAN single point, 8 runs (spin-polarised): from 23 s (32 atoms, 24 k-points, light settings) to 4.1 min (16 atoms, 144 k-points) on 16 vCPUs, summing to 10 min.", "r²SCAN relaxation, 3 runs (spin-polarised): from 43 s (8 atoms, 120 k-points, 7 steps) to 4.2 min (32 atoms, 36 k-points, 8 steps) on 16 vCPUs, summing to 7.0 min.", "r²SCAN single point with band energies, 2 runs (8 atoms, 264 k-points, spin-polarised): 20 s (bands at 251 k-points) and 28 s (bands at 46 k-points) on 16 vCPUs (AMD EPYC).", "r²SCAN single point with band energies (8 atoms, 80 k-points, bands at 23 k-points, spin-polarised): 78 s on 4 vCPUs (Intel Xeon).", "r²SCAN+SOC single point with band energies, 2 runs (8 atoms, 80 k-points): 2.3 min (with a search for the band edges over many further k-points) and 3.1 min (bands at 23 k-points) on 16 vCPUs.", "Together these used 7.7 vCPU-hours."]}}